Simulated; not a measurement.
{"formula": "CaLaAuTe3", "space_group": "Cmcm", "property": "Mössbauer parameters", "of": {"nucleus": "197Au"}, "method": {"name": "r²SCAN+rVV10", "program": "dft", "known_error": "Those of linear gold(I) were 11 to 38% too small, and those of square-planar gold(III) up to 1.9 mm/s off, most of all where the measured one is near zero."}, "notes": ["Spin–orbit coupling is left out, which can move the gradients at and beside Au and Te. In our tests it moved some heavy elements' by next to nothing, and Bi's in Bi₂Se₃ by over half.", "Where the asymmetry is near 1, the signs and Vzz's axis say little.", "The remaining notes are on the crystal's structure and ground state.", "Without spin–orbit coupling, a narrow gap in r²SCAN+rVV10 of a compound of Sb, Te, Hg or Tl can be too wide as well as too narrow.", "With spin–orbit coupling a gap in r²SCAN+rVV10 is usually too narrow, so it needn't be nearer the real one than the gap without."], "structure": {"cell": {"a": 4.347, "b": 14.545, "c": 11.681}, "sites": [["Ca", "4c", 0, 0.234, 0.25], ["La", "4a", 0, 0, 0], ["Au", "4c", 0, 0.5282, 0.25], ["Te", "4c", 0, 0.9031, 0.25], ["Te", "8f", 0, 0.348, 0.571]], "relaxed_in": "r²SCAN+rVV10", "starting_structure": "a calculated one from the Alexandria database"}, "values": {"sites": {"Au": {"isomer_shift_mm_per_s": null, "quadrupole_splitting_mm_per_s": 0.9, "Vzz_1e21_V_per_m2": 7.36, "asymmetry": 0.98}}}, "ground_state": {"method": "r²SCAN+rVV10", "program": "dft", "energy_above_hull_meV_per_atom": 86, "magnetic_order": "none"}, "notes_on_the_results": {"notes": ["The parameters are for atoms at rest. Velocities are for the γ ray of 77.3 keV. The splitting has the sign of eQVzz, for the ground level's tabulated quadrupole moment Q of +547 mb (Stone, IAEA, INDC(NDS)-0833, 2021).", "At Au the isomer shift comes out as −0.29 mm/s.", "At Au the asymmetry is so near 1 that the quadrupole splitting and Vzz have no sign.", "By Löwdin's projections in the DFT code, Au's d orbitals hold 9.75 electrons, and dxy + dx²−y² − (dxz + dyz)/2 − dz² is −0.02, with z along the axis of Vzz. These counts move charge from anions to cations, so they compare only between sites with like neighbours, and to about 0.03 electron. A positive imbalance makes Vzz more positive, but uneven p orbitals, which aren't counted, often outweigh it.", "The isomer shift is against a source in Pt, from the density at the nucleus by a straight line that is fitted to the measured shifts of 12 sites. It misses those by nearly a fifth of their range, so the shift isn't given as a value."]}, "run_times": {"this_property": ["r²SCAN+rVV10 single point with electric field gradients (12 atoms, 120 k-points): 66 s on 4 vCPUs (Intel Xeon).", "r²SCAN+rVV10 single point (12 atoms, 120 k-points): 36 s on 4 vCPUs (AMD EPYC).", "Together these used 6.8 vCPU-minutes."]}}